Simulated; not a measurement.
{"formula": "In4Ga", "space_group": "P4/nbm", "property": "pair of antisites", "of": {"defect": "Ga and In on each other's sites", "charge": 0}, "method": {"name": "r²SCAN supercell, relaxed in a fixed cell", "program": "dft", "known_error": "It wasn't checked against measurement; in our tests larger cells changed it by up to 0.52 eV, and may change it by more where the two atoms aren't neighbours or leave their sites."}, "notes": ["Two nearby atoms of unlike elements, from among Ga and In, were exchanged in a supercell of 60 atoms that repeats every 11.0 Å, and all atoms were relaxed in the fixed cell."], "structure": {"origin_choice": 2, "cell": {"a": 6.454, "c": 6.09}, "sites": [["In", "8m", 0.0755, 0.9245, 0.2743], ["Ga", "2a", 0.25, 0.25, 0]], "relaxed_in": "r²SCAN", "starting_structure": "a calculated one from the Alexandria database"}, "values": {"energy_to_exchange_two_nearby_atoms_eV": 0.22}, "ground_state": {"method": "r²SCAN", "program": "dft", "energy_above_hull_meV_per_atom": 27, "magnetic_order": "none"}, "notes_on_the_results": {"notes": ["The pair is Ga–In (2.91 Å), whose exchange takes 0.22 eV.", "The mean distance to the atoms that were nearest to each site goes from 2.91 to 3.05 Å with In on Ga's site (1 Ga and 7 In, which end at 2.83 to 3.16 Å) and from 3.02 to 2.87 Å with Ga on In's site (3 In and 1 Ga, which end at 2.74 to 3.04 Å).", "The swap is set against the supercell relaxed without it, which lies 0.02 eV above the undistorted crystal. A learned potential (PET-OMat) gave DFT its first guess, and found no other low minimum by pushing the atoms around this pair, leaving aside any in which it goes back."]}, "run_times": {"this_property": ["The learned potential PET-OMat, relaxations of a supercell with an antisite pair (60 atoms, 1 defect position): 33 s on 16 vCPUs (AMD EPYC).", "r²SCAN relaxation in a fixed cell, 2 runs (60 atoms, 15 k-points): 44 s (4 steps) and 3.3 min (6 steps) on 16 vCPUs.", "r²SCAN single point, 3 runs: from 78 s (10 atoms, 768 k-points) to 12 min (60 atoms, 128 k-points) on 16 vCPUs (Intel Xeon), summing to 24 min.", "r²SCAN single point (10 atoms, 90 k-points): 11 s on 4 vCPUs (AMD EPYC).", "Together these used 7.5 vCPU-hours.", "Its runs, timed or not, include those on the perfect crystal."]}}